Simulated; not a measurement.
{"formula": "MgGa2O4", "space_group": "R3m", "property": "dielectric response", "method": {"name": "r²SCAN perturbation theory, at 0 K", "program": "dft", "known_error": "In our tests against measurements, in r²SCAN, electronic permittivities of main-group and closed-shell compounds were typically 4% too high (65 crystals), and static ones under 20 were 4% off (85, mostly measured at room temperature)."}, "notes": ["The indices and the reflectance, at normal incidence, hold well below the gap and above the vibrations, and the polarisability is by Clausius and Mossotti's relation. A single permittivity is a mean over directions, and the single index and the reflectance follow from the mean electronic permittivity. The principal indices are listed lowest first, and the birefringence is their spread.", "Tensors have x along a and y in the plane of a and b, and a Born tensor is that of the atom at its site's listed position, with a row for each direction of the field. An element's sites are numbered in the structure's order.", "The listed frequencies are harmonic, at Γ and transverse, with each degenerate set given once. Stability away from Γ wasn't calculated.", "The static permittivity is for a cell that keeps its shape, so it leaves out any part from a piezoelectric strain.", "The remaining notes are on the crystal's structure and ground state.", "The gap in r²SCAN is typically 20 to 30% too narrow, by our tests."], "caution": "The crystal's structure or ground state is in some doubt; see the notes after the results.", "structure": {"cell": {"a": 5.879, "c": 14.365}, "sites": [["Mg", "3a", 0, 0, 0], ["Mg", "3a", 0, 0, 0.377], ["Ga", "3a", 0, 0, 0.6184], ["Ga", "9b", 0.1707, 0.8293, 0.8304], ["O", "3a", 0, 0, 0.2402], ["O", "3a", 0, 0, 0.7531], ["O", "9b", 0.1544, 0.8456, 0.0893], ["O", "9b", 0.1753, 0.8247, 0.5762]], "relaxed_in": "r²SCAN", "starting_structure": "a calculated one from the Materials Project"}, "values": {"static_permittivity": 10.0, "electronic_permittivity": 3.56, "ionic_permittivity": 6.48, "refractive_index": 1.89, "principal_refractive_indices": [1.861, 1.898, 1.898], "birefringence": 0.036, "reflectance_below_the_gap": 0.094, "electronic_polarisability_Å3_per_formula_unit": 7.87, "static_permittivity_tensor": [[10.3, 0, 0], [0, 10.3, 0], [0, 0, 9.53]], "electronic_permittivity_tensor": [[3.6, 0, 0], [0, 3.6, 0], [0, 0, 3.46]], "born_charges_e": [{"site": "Mg1", "mean": 1.98, "tensor": [[1.82, 0, 0], [0, 1.82, 0], [0, 0, 2.32]]}, {"site": "Mg2", "mean": 2.06, "tensor": [[1.99, 0, 0], [0, 1.99, 0], [0, 0, 2.18]]}, {"site": "Ga1", "mean": 3.04, "tensor": [[2.92, 0, 0], [0, 2.92, 0], [0, 0, 3.28]]}, {"site": "Ga2", "mean": 3.09, "tensor": [[3.36, -0.12, -0.11], [-0.12, 3.23, 0.06], [-0.06, 0.03, 2.67]]}, {"site": "O1", "mean": -2.02, "tensor": [[-2.02, 0, 0], [0, -2.02, 0], [0, 0, -2.0]]}, {"site": "O2", "mean": -2.26, "tensor": [[-2.02, 0, 0], [0, -2.02, 0], [0, 0, -2.72]]}, {"site": "O3", "mean": -1.92, "tensor": [[-1.94, -0.07, 0.14], [-0.07, -2.01, -0.08], [0.16, -0.09, -1.8]]}, {"site": "O4", "mean": -2.11, "tensor": [[-2.3, 0.14, 0.33], [0.14, -2.13, -0.19], [0.36, -0.21, -1.89]]}], "infrared_active_frequencies_cm-1": [144, 195, 209, 244, 271, 272, 332, 356, 376, 385, 401, 422, 437, 457, 488, 506, 552, 552, 584, 607, 645, 685, 721], "permittivity_that_each_adds": [0.18, 0.01, 0.14, 0.11, 0.04, 0.26, 0.01, 0.76, 2.59, 0.22, 0.98, 0.05, 0.19, 0.04, 0.18, 0.01, 0.0, 0.12, 0.44, 0.06, 0.08, 0.0, 0.0], "other_optical_frequencies_cm-1": [134, 330, 450], "highest_polar_longitudinal_frequency_cm-1": 729}, "measured": ["Measured on Mg(GaO2)2 (alloy, Fd-3m): highest zone-centre phonon 744 cm⁻¹ (Raman).", "Measured on Mg(GaO2)2 (alloy, Fd-3m): highest zone-centre phonon 752.2 cm⁻¹ (Raman).", "Measured on MgGa2O4 (spinel, Fd-3m): refractive index 2 (single crystal, at 300 nm, ellipsometry).", "Measured on MgGa2O4 (spinel, Fd-3m): refractive index 1.88 (single crystal, at 600 nm, ellipsometry).", "Measured on Mg(GaO2)2 (alloy, Fd-3m): static permittivity 9.4 (microwave Hakki-Coleman resonator)."], "ground_state": {"method": "r²SCAN", "program": "dft", "energy_above_hull_meV_per_atom": 33, "magnetic_order": "none"}, "notes_on_the_results": {"notes": ["Of the 6.48 that the ions add to the mean permittivity, 2.59 comes from the vibration at 376 cm⁻¹ (kinetic energy 81% O and 18% Ga), 0.98 from that at 401 cm⁻¹ (52% O, 32% Ga and 17% Mg) and 0.76 from that at 356 cm⁻¹ (92% O). The lowest vibration that adds 0.1 or more is at 144 cm⁻¹ (81% Ga and 10% Mg), and adds 0.18. The polar vibrations' mean frequency, weighted by what each adds and taken over inverse squares, is 344 cm⁻¹.", "The lowest optical vibration's kinetic energy is 91% Ga, and the highest one's 99% O.", "The remaining notes are on the crystal's structure and ground state.", "The crystal lies 33 meV per atom above another structure of this formula, one from OQMD in space group P4_122."]}, "run_times": {"this_property": ["r²SCAN DFPT Γ-point phonons, permittivity and Born charges with their ground state (14 atoms, 4×4×4 k-mesh, further k-points of its own for the field's response): 36 s on 16 vCPUs (Intel Xeon)."]}}